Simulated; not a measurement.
{"formula": "C7H13Cl2Mo2NO6", "space_group": "P-1", "property": "effective masses", "method": {"name": "r²SCAN+rVV10 without spin–orbit coupling or phonons, as the bare bands' conductivity masses, averaged over each edge's carriers at 300 K", "program": "The DFT code and BoltzTraP2 26.3.1"}, "notes": ["A carrier's mass is the harmonic mean over directions.", "The distance to the next band is the least at one k-point, among the states within 0.1 eV of the edge.", "A density-of-states mass gives the effective density of states at 300 K, and can lie under the conductivity mass where a band isn't parabolic.", "Values are capped at 50 mₑ. A heavier mass is only rough, and the interpolation's noise can make it far too light.", "Coordinates of k are in the reciprocal axes of the conventional cell.", "The remaining notes are on the crystal's structure and ground state.", "In a crystal of molecules, the gap in r²SCAN+rVV10 was typically 35 to 45% narrower than by G₀W₀ in our tests."], "values": {"electron_mass_mₑ": 24, "electron_masses_by_direction_mₑ": {"at 24° from [110]": 17, "at 21° from a": 27, "at 14° from the normal to the ab plane": 34}, "electron_density_of_states_mass_mₑ": 12, "effective_density_of_conduction_states_at_300_K_per_cm3": 1e+21, "conduction_bottom_at": "zone-boundary point k = (0, 0.5, −0.5)", "distance_to_the_next_conduction_band_eV": 0.0, "hole_mass_mₑ": 43, "hole_masses_by_direction_mₑ": {"at 12° from [111]": 21, "at 13° from [01−1]": "over 50", "at 7° from [1−1−1]": "over 50"}, "hole_density_of_states_mass_mₑ": 14, "effective_density_of_valence_states_at_300_K_per_cm3": 1.3e+21, "valence_top_at": "Γ", "distance_to_the_next_valence_band_eV": 0.06}, "structure": {"cell": {"a": 8.961, "b": 9.145, "c": 9.57, "alpha": 109.35, "beta": 111.19, "gamma": 97.86}, "sites": [["N", "2i", 0.1176, 0.368, 0.3565], ["H", "2i", 0.0398, 0.5388, 0.7833], ["H", "2i", 0.0396, 0.3509, 0.4109], ["H", "2i", 0.1172, 0.1062, 0.9804], ["H", "2i", 0.132, 0.9047, 0.9265], ["H", "2i", 0.157, 0.5156, 0.0933], ["H", "2i", 0.274, 0.2703, 0.4921], ["H", "2i", 0.3114, 0.067, 0.9974], ["H", "2i", 0.309, 0.7669, 0.0709], ["H", "2i", 0.3489, 0.9613, 0.2253], ["H", "2i", 0.4227, 0.4395, 0.1783], ["H", "2i", 0.4047, 0.1825, 0.8362], ["H", "2i", 0.4096, 0.8072, 0.2857], ["H", "2i", 0.4817, 0.3101, 0.3764], ["Mo", "2i", 0.0148, 0.1575, 0.6656], ["Mo", "2i", 0.2378, 0.8828, 0.5971], ["C", "2i", 0.0783, 0.4337, 0.2467], ["C", "2i", 0.1754, 0.0216, 0.9252], ["C", "2i", 0.1877, 0.4618, 0.1811], ["C", "2i", 0.2578, 0.3236, 0.404], ["C", "2i", 0.3352, 0.419, 0.2287], ["C", "2i", 0.3694, 0.3471, 0.3396], ["C", "2i", 0.3949, 0.8568, 0.1941], ["O", "2i", 0.0295, 0.7111, 0.4592], ["O", "2i", 0.0589, 0.7856, 0.1926], ["O", "2i", 0.1307, 0.002, 0.7599], ["O", "2i", 0.1512, 0.0426, 0.5189], ["O", "2i", 0.3776, 0.84, 0.5219], ["O", "2i", 0.4466, 0.0883, 0.806], ["Cl", "2i", 0.2882, 0.3637, 0.8332], ["Cl", "2i", 0.2981, 0.7254, 0.759]], "relaxed_in": "r²SCAN+rVV10", "starting_structure": "a measured one from the Crystallography Open Database"}, "ground_state": {"method": "r²SCAN+rVV10", "program": "dft", "energy_above_hull_meV_per_atom": 160, "magnetic_order": "none"}, "notes_on_the_results": {"notes": ["Holes, whose edge lies at Γ: 21.1 mₑ at 12° from [111], 56 at 13° from [01−1] and 270 at 7° from [1−1−1], with a harmonic mean of 43.5. Their density-of-states mass, with all bands and valleys, is 14.1 mₑ. At the edge's own wavevector, the next band lies 0.14 eV lower. Among the states within 0.1 eV of the edge, that vertical distance falls to about 0.06 eV."], "on_the_method": {"known_error": "We have no test on crystals of molecules or on bands as narrow as its electrons' and holes', whose masses depend strongly on the functional, and whose real carriers often hop as small polarons."}}, "run_times": {"this_property": ["r²SCAN+rVV10 single point with band energies, 4 runs (62 atoms, 3×3×3 k-mesh): from 35 s (bands at 116 k-points) to 78 s (bands at 320 k-points) on 16 vCPUs, summing to 3.5 min.", "BoltzTraP2, band interpolation and Boltzmann transport (62 atoms, 8 bands, 126 irreducible k-points): 3 s on 4 vCPUs (Intel Xeon).", "Together these used 57 vCPU-minutes."]}}